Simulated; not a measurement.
{"formula": "LiH", "space_group": "Fm-3m", "property": "the elastic constants, and the bulk, shear and Young's moduli", "method": {"name": "small strains, starting from the crystal as relaxed in r²SCAN+D4", "program": "our DFT code", "run_in": "r²SCAN+D4", "as_run": ["Our DFT code strained the relaxed crystal, in r²SCAN+D4."], "in_general": "The cell is strained slightly along each independent direction, its atoms are relaxed, and the elastic constants are read from the stresses, in the ground state's own method and magnetic order. The moduli are Hill's means for a dense polycrystal at 0 K. They say how a perfect crystal gives at first, and nothing of when it yields or breaks. Our DFT code, VASP or ABINIT gives the forces and stresses, and our own scripts fit the constants to them. Outside our DFT code they also relax the atoms, and they correct VASP's stress for its cutoff."}, "notes": ["Our DFT code strained the relaxed crystal, in r²SCAN+D4."], "structure": {"cell": {"a": 3.986}, "sites": [["Li", "4a", 0, 0, 0], ["H", "4b", 0.5, 0.5, 0.5]], "relaxed_in": "r²SCAN+D4", "starting_structure": "a measured one, of the deuterated compound, from the Crystallography Open Database"}, "values": {"bulk_modulus_in_GPa": 36, "shear_modulus_in_GPa": 45, "Young's_modulus_in_GPa": 96}, "notes_on_the_results": {"notes": ["Elastic constants in GPa (atoms relaxed under strains of about 1%): C₁₁ = 85.1, C₁₂ = 12.0, C₄₄ = 52.6.", "A polycrystal, by Hill's mean: bulk modulus 36.4 GPa, shear modulus 45.4 GPa, Young's modulus 96.2 GPa, Poisson's ratio 0.06.", "A scan of these strained cells with the program dftd4 found no sharp step in D4."]}, "run_times": {"this_calculation": ["Our DFT code, r²SCAN+D4 relaxation in a fixed cell for the elastic constants, 3 runs (2 atoms, 10×10×10 k-mesh, 1 step): 1 to 2 s each on 4 vCPUs, summing to 5 s.", "dftd4, D4 dispersion coefficients under strain (2 atoms): 2 s on 4 vCPUs (AMD EPYC).", "Together these used 28 vCPU-seconds."]}}